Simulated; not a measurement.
{"formula": "Li2Pt(OH)6", "space_group": "P-3", "property": "effective masses", "method": {"name": "r²SCAN+rVV10 without spin–orbit coupling or phonons, as the bare bands' conductivity masses, averaged over each edge's carriers at 300 K", "program": "The DFT code and BoltzTraP2 26.3.1"}, "notes": ["A carrier's mass is the harmonic mean over directions.", "The distance to the next band is the least at one k-point, among the states within 0.1 eV of the edge.", "The remaining notes are on the crystal's structure and ground state.", "In our tests on compounds of Rh, Ir, Pd, Pt or Au with oxygen or a halogen, the gap in r²SCAN+rVV10 was typically 30 to 50% narrower than HSE06's, which may itself be too wide."], "caution": "Some of these results are doubtful; see the notes after them.", "values": {"electron_mass_mₑ": 1.5, "electron_masses_by_direction_mₑ": {"in the ab plane": 1.8, "along c": 1.1}, "electron_density_of_states_mass_mₑ": 4.0, "effective_density_of_conduction_states_at_300_K_per_cm3": 2e+20, "conduction_bottom_at": "L", "distance_to_the_next_conduction_band_eV": 0.03, "hole_mass_mₑ": 3.5, "hole_masses_by_direction_mₑ": {"in the ab plane": 4.8, "along c": 2.2}, "hole_density_of_states_mass_mₑ": 9.2, "effective_density_of_valence_states_at_300_K_per_cm3": 7e+20, "valence_top_at": "M", "distance_to_the_next_valence_band_eV": 0.17}, "structure": {"cell": {"a": 5.315, "c": 4.45}, "sites": [["Li", "2d", "1/3", "2/3", 0.0447], ["Pt", "1a", 0, 0, 0], ["O", "6g", -0.0073, 0.3168, 0.2423], ["H", "6g", 0.138, 0.7743, 0.5879]], "relaxed_in": "r²SCAN+rVV10", "starting_structure": "a calculated one from the Materials Project"}, "ground_state": {"method": "r²SCAN+rVV10", "program": "dft", "energy_above_hull_meV_per_atom": 0, "magnetic_order": "none"}, "notes_on_the_results": {"on_the_method": {"known_error": "We have no test on bands as narrow as its holes', whose masses depend strongly on the functional, and whose real carriers often hop as small polarons."}}, "run_times": {"this_property": ["r²SCAN+rVV10 single point with band energies, 5 runs (15 atoms, 96 k-points): from 5 s (bands at 100 k-points) to 11 s (bands at 320 k-points) on 16 vCPUs (AMD EPYC), summing to 42 s.", "BoltzTraP2, band interpolation and Boltzmann transport (15 atoms, 5 bands, 621 irreducible k-points): 12 s on 4 vCPUs (AMD EPYC).", "Together these used 12 vCPU-minutes."]}}